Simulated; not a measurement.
{"formula": "SrCa11", "space_group": "P6/mmm", "property": "magnetic ground state among collinear orders", "method": {"name": "r²SCAN", "program": "dft", "known_error": "On metals with no moment on V to Ni or in an f shell in our tests, it told rightly whether a magnet has a net moment or is an antiferromagnet in 4 of 7, gave moments to 7 of 18 that have no magnetic order, and made weak magnets' moments several times too large. Its competing phases and elements may have used any of our builds. Put on one zero, their energies agreed within 0.13 meV per atom in nine of ten, but about one magnetic run in fifty ended in another state."}, "notes": ["The moments are spins alone, and a site's is that within a sphere whose radius is about 0.4 of its atom's shortest bond.", "A label such as Ca1 counts that element's sites, in the structure's order."], "caution": "Some of these results are doubtful; see the notes after them.", "structure": {"cell": {"a": 12.675, "c": 3.846}, "sites": [["Sr", "1a", 0, 0, 0], ["Ca", "2c", "1/3", "2/3", 0], ["Ca", "3f", 0.5, 0, 0], ["Ca", "6m", 0.1755, 0.351, 0.5]], "relaxed_in": "r²SCAN", "starting_structure": "a calculated one from the Alexandria database"}, "values": {"magnetic_order": "ferromagnetic", "kind_of_order_is_decided_in_this_method": false, "net_moment_μB_per_formula_unit": 0.63, "magnetisation_T": 0.014, "site_moments_μB": {"Sr": -0.16, "Ca1": 0.05, "Ca2": 0.04}, "spin_polarisation_at_fermi_level_percent": -7, "list_of_orders": [{"order": "parallel spins", "energy_meV_per_magnetic_atom": 0}, {"order": "no moments", "energy_meV_per_magnetic_atom": 66}]}, "ground_state": {"method": "r²SCAN", "program": "dft", "energy_above_hull_meV_per_atom": 31}, "notes_on_the_results": {"notes": ["A rougher run with slight opposed spins ended close enough in energy to parallel spins that those may not be the lowest, so the kind of order isn't decided.", "By their coarse meshes of k-points, the list's energies can be several meV off.", "The polarisation is averaged over about 0.1 eV, and is negative since it favours the minority spin.", "Another structure of this formula, one built by analogy with a form of SrCa₂Pb₉, in space group P4/mmm, lies 25 meV per atom below the crystal.", "DFT often gives a metal weak moments that the real one lacks, so this one's may not be real.", "This is the lowest state found from five collinear starts. The list's distances and energies, per Sr, are from rougher runs with fewer k-points, on the structure relaxed from parallel spins. With the two compared states relaxed and with the full k-points, the best other state lies 63 meV per Sr higher. Most of the moment lies outside the spheres of the atoms that count as magnetic, so these energies aren't couplings between those atoms' spins. One rougher run, whose opposed spins are slight within the atomic spheres, ended 10.0 meV per Sr above parallel spins, and isn't counted among the other states. So parallel spins may lead by less or not at all."]}}